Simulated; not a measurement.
{"formula": "Hf9Mo4Si", "space_group": "P6_3/mmc", "property": "surface energy and work function", "of": {"face": "(1 0 -1 1)", "terminations": ["Mo, with Hf at 0.34 Å beneath it as cut", "Hf, with 2 Mo at 0.46 Å beneath it as cut"]}, "method": {"name": "r²SCAN on a slab", "program": "dft", "known_error": "In our r²SCAN tests, work functions were 0.2 eV too low on average and up to 0.7 (37 faces of 16 crystals), and five elements' mean surface energies within 21% of measurement; compounds' are untested."}, "notes": ["The surface stress is rough: in our test on one face of a metal, it went from 0.8 to 1.9 N/m with the mesh and the thickness.", "The cut breaks 24.3 Hf–Hf (3.06 to 3.55 Å), 15.2 Hf–Mo (2.87 to 3.12 Å), 3.0 Mo–Mo (2.71 Å) and 2.0 Hf–Si (2.70 Å) bonds per nm², for the two new faces together.", "The slab's two sides differ, so its energy and stress are their means, and any pair of numbers is in the order of the terminations.", "The slab is bare and stoichiometric. A learned potential (PET-OMat) chose its cut and starting positions, from which r²SCAN relaxed it, with its middle held. A reconstruction may have been missed, and no other thickness was tried.", "The values leave out spin–orbit coupling."], "structure": {"cell": {"a": 8.631, "c": 8.659}, "sites": [["Hf", "6h", 0.5379, 0.0758, 0.25], ["Hf", "12k", 0.1976, 0.3952, 0.045], ["Mo", "2a", 0, 0, 0], ["Mo", "6h", 0.8905, 0.781, 0.25], ["Si", "2c", "1/3", "2/3", 0.25]], "relaxed_in": "r²SCAN", "starting_structure": "a calculated one from the Materials Project", "slab": {"atoms": 56, "thickness_A": 11.3, "surface_cell": {"a": 8.63, "b": 12.23, "gamma": 69.3}}}, "values": {"mean_surface_energy_J_per_m2": 2.34, "work_function_eV": [3.84, 3.84], "mean_tensile_surface_stress_averaged_over_directions_N_per_m": 2.0, "outer_atoms_move_out_from_slab_middle_A": [{"Mo": -0.15}, {"Hf": -0.13}]}, "ground_state": {"method": "r²SCAN", "program": "dft", "energy_above_hull_meV_per_atom": 9, "magnetic_order": "none"}, "notes_on_the_results": {"notes": ["Another cut of this face gives 2.32 J/m²."]}, "run_times": {"this_property": ["The learned potential PET-OMat, first guess at the structure, which DFT may not use (28 atoms): 10 s on 4 vCPUs (AMD EPYC).", "The learned potential PET-OMat, screening and relaxations of candidate slabs, 3 runs (at most 112 atoms): from 1.8 min (1 face) to 4.6 min (11 faces) on 16 vCPUs (AMD EPYC), summing to 9.2 min.", "r²SCAN relaxation in a fixed cell, 6 runs (cell with vacuum): from 1.9 min (56 atoms, 25 k-points, 6 steps) to 24 min (112 atoms, 15 k-points, 8 steps) on 16 vCPUs, summing to 50 min.", "r²SCAN single point, 12 runs: from 61 s (28 atoms, 441 k-points) to 10 min (56 atoms, 240 k-points) on 16 vCPUs, summing to 48 min.", "Together these used 28 vCPU-hours.", "These runs were for 6 cuts of its faces together."]}}